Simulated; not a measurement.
{"formula": "FrBiS2", "space_group": "R-3m", "property": "orbital make-up of the electronic states", "method": {"name": "r²SCAN+rVV10, with Löwdin's projections of the states", "program": "our DFT code", "known_error": "In our tests on 61 crystals, our DFT code and VASP agreed within 0.05 eV on a centre and 1 point on a share nine times in ten, but another choice of orbitals often changes a share by 10 to 60% of itself, and typically moves a centre by 0.1 eV, or by 0.3 for an early metal's d and 0.7 for a metal's p."}, "notes": ["Our DFT code projects the states on free atoms' orbitals, made orthogonal by Löwdin's method, and our own script averages over energy, so counts and shares are approximate.", "A shell's centre is the mean energy of the middle 80% of its filled states, over all its element's atoms, and its marks are the means around their 10% and 90% points. Its count includes its share of the bonds, so a formally empty shell has one too.", "Energies are from the valence-band top, and states are counted down to −17 eV. A shell may have gaps between its marks, so its centre is a mean and needn't be a level. Weight in a distant band can pull a mark far out, and the centre too.", "The shares of the highest filled and the lowest empty state are means over any states that are degenerate with them. Those within 0.3 eV can differ, since a flatter band nearby can outweigh that state.", "The rest of the states lies in shells that aren't named, such as most elements' outer s, or in no orbital, as between the atoms. Most metals' empty p shells aren't projected on, so their neighbours' counts and shares take in part of that weight.", "These states are calculated without spin–orbit coupling, which would split Bi 6p.", "The remaining notes are on the crystal's structure and ground state.", "Nearly all the compounds of Fr from which the hull is built are copies of like elements' compounds, so a missing competing phase is likelier than usual.", "Without spin–orbit coupling, the gap in r²SCAN+rVV10 of a compound of Pb, Bi or Po can be far wider than the real one, as it is in PbTe and Bi₂Te₃.", "With spin–orbit coupling a gap in r²SCAN+rVV10 is usually too narrow, so it needn't be nearer the real one than the gap without."], "values": {"filled_shells": {"Bi 6s": {"electrons_per_atom": 2.0, "centre_eV": -9.53, "lower_mark_eV": -12.9, "upper_mark_eV": -2.5}, "Bi 6p": {"electrons_per_atom": 2.1, "centre_eV": null, "lower_mark_eV": null, "upper_mark_eV": -2.0}, "S 3p": {"electrons_per_atom": 4.9, "centre_eV": -1.63, "lower_mark_eV": -4.1, "upper_mark_eV": -0.3}}, "shares_within_0.3_eV_of_the_valence_band_top_percent": {"S 3p": 84, "Bi 6s": 12, "the rest": 4}, "shares_within_0.3_eV_of_the_conduction_band_bottom_percent": {"Bi 6p": 69, "S 3p": 7, "the rest": 24}, "shares_of_the_highest_filled_state_percent": {"S 3p": 84, "Bi 6s": 13, "the rest": 3}, "shares_of_the_lowest_empty_state_percent": {"Bi 6p": 71, "S 3p": 1, "the rest": 29}}, "structure": {"cell": {"a": 4.17, "c": 24.609}, "sites": [["Fr", "3a", 0, 0, 0], ["Bi", "3b", 0, 0, 0.5], ["S", "6c", 0, 0, 0.2293]], "relaxed_in": "r²SCAN+rVV10", "starting_structure": "a guess, made by putting other elements into another crystal's structure, with its cell estimated from like compounds, by learned potentials and a fit to DFT's volumes"}, "ground_state": {"method": "r²SCAN+rVV10", "program": "our DFT code", "energy_above_hull_meV_per_atom": 0, "magnetic_order": "none"}, "notes_on_the_results": {"notes": ["Part of Bi 6p lies far down, among the s bands, which pull its lower mark down to −11.5 eV, and can pull its centre too, which comes out at −3.75 eV, so neither is given as a value."]}, "run_times": {"this_property": ["Our DFT code, r²SCAN+rVV10 single point with density of states (4 atoms, 7×7×7 k-mesh, 16×16×16 k-mesh for the density of states): 16 s on 16 vCPUs (Intel Xeon)."]}}